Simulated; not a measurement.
{"layers_of": "CO", "formula": "CO", "series": "Only the coverage changes.", "face": "D0₂₃-ZrAl₃(110)", "about": "Part of a network of reactions for the thermal atomic layer deposition of ZrAl3 on itself. The slab was cut from the crystal at rev-vdW-DF2's lattice (a = 4.007, c = 17.296 Å), and is 8.6 Å thick, with its lowest 57% of atoms held and Al outermost. In rev-vdW-DF2 it had the lowest surface energy of 26 endings of 5 low-index faces that aren't polar, each in its smallest cell, at chemical potentials midway between those of the film's equilibria with its two neighbouring solids. In rev-vdW-DF2's tests of this slab with Cl, CO and an adatom, a finer k-mesh than the energies' moved an energy of adsorption by up to 0.03 eV (1.9%), a wider cell (where the site was the same) by 0.01 eV (0.7%), and more held layers by 0.05 eV (3.6%), where the percentages are of those energies' mean size. The film is taken to be this form of the crystal, though it may grow in another, or be amorphous.", "method": "Plane-wave PAW DFT in our DFT code. rev-vdW-DF2 made the structures and vibrations, from starts that learned potentials proposed, and r²SCAN+rVV10, optB88-vdW and RPBE are single points on those structures. optB88-vdW is close kin to rev-vdW-DF2, so their agreement shows little. RPBE has no dispersion, so it binds large fragments too weakly, to the slab and to each other. A star marks what is adsorbed. Energies are electronic, with no zero-point energy unless they say so. PET-MAD ran with D3 dispersion. The slab is Al66Zr18, with its lowest 48 atoms held, in a cell of 1.47 nm² by 25 Å, with a dipole correction. Its k-mesh is 2×2 shifted for structures and 3×3 shifted for energies, which are extrapolated from a Gaussian smearing of 0.2 eV. Each energy had a search for lower electronic states. rev-vdW-DF2's also tested for a magnet, and the other methods have spin only where it found one. Each layer is the lowest that was found with every copy whole and touching the slab, and with no atom of the slab over about 1.8 Å from its site. It has to repeat with the cell, so an order that doesn't fit is missed. Copies may not come within bonding distance, of about 1.25 single bonds, except by metal, Si or B atoms, or as bare P. Nothing here tests a layer against breaking up, or against a compound of the film.", "known_errors": ["Against 9 binding energies of H, O and small molecules on Ru, Rh and Ir, derived from measurements, the mean absolute error was 0.33 eV (29% of the mean size) in rev-vdW-DF2, 0.49 (43%) in r²SCAN+rVV10, 0.33 (29%) in optB88-vdW and 0.29 (25%) in RPBE. In rev-vdW-DF2, all of them were too strong. RPBE's error is mostly that of NH₃ and two alkanes, which it binds too weakly or not at all. In rev-vdW-DF2, 7 differences between them of over 0.2 eV (0.61 on average) were 25% off, and 100% had the right sign. So rev-vdW-DF2 missed our pass mark (0.2 eV and 25%, with differences under 50% off and 85% right in sign). Trends between faces are barely tested. No measured case had a halogen, a precursor or a large ligand, or was on Mo or a compound.", "Against the 7 densest layers seen in vacuum on Ru and Rh, the mean absolute error was 0.10 of a layer (17% of the mean size) in rev-vdW-DF2, 0.14 (23%) in r²SCAN+rVV10, 0.10 (17%) in optB88-vdW and 0.08 (14%) in RPBE. Ours end where one more molecule binds by under 30 kT, partly at assumed temperatures, and Cl's and Br's were 56% and 31% too dense in rev-vdW-DF2, though slow sticking may limit the measured ones. Against 2 measured falls of binding with coverage on Ru, the mean absolute error was 0.18 eV (41% of the mean size) in rev-vdW-DF2, 0.15 (34%) in r²SCAN+rVV10, 0.18 (40%) in optB88-vdW and 0.07 (16%) in RPBE. So rev-vdW-DF2 met our pass mark (20% in the layers, and 0.2 eV and 50% in the falls). No measured case was of a large ligand, or on Mo or a compound.", "For 42 random fragments and faces, a search twice as long from another seed differed by 0.010 eV a copy on average over 216 counts (4% of their mean change with coverage), and 0.24 at worst, where no atom of the slab had moved by over 0.8 Å. Where one had, it was 0.037 eV a copy on average over 69 counts (11% of their mean change with coverage), and 0.23 at worst.", "In 54 random cases with no spin in the narrower cells, VASP's r²SCAN+rVV10 gave the changes in a copy's mean energy with coverage within 0.011 eV of this program's on average (2.4% of their mean size), and 0.05 eV at worst."], "search": "At each count the learned potential PET-MAD began 64 to 96 relaxations, of ordered and random arrangements and of changes to the lowest. Another learned potential also ranked the lowest, with short anneals. DFT relaxed up to 7 of each count, and a lower one may exist.", "reaction": "CO(g) → CO*", "how_to_read": "A further copy's energy is the mean for those added since the row before. Structures have z from the clean slab's highest atom. Only the last listed copy vibrates, with everything else still, and it needn't be a typical one.", "clean_face_in_rev-vdW-DF2": {"sides_Å": [[12.13, 0.0], [-0.21, 12.12]], "repeats_of_its_smallest_cell": 3, "work_function_eV": 4.21, "highest_atoms_Å": "Zr 9.42 6.63 -1.50; Zr 5.44 2.59 -1.50; Zr 1.26 10.68 -1.50; Zr 10.65 1.44 -1.50; Zr 6.47 9.53 -1.50; Zr 2.50 5.49 -1.50; Al 0.51 3.47 -1.13; Al 8.45 11.56 -1.13; Al 4.48 7.51 -1.12; Al 7.44 4.61 -1.13; Al 3.46 0.57 -1.13; Al 11.41 8.65 -1.13; Al 4.97 5.06 0.00; Al 1.00 1.02 0.00; Al 8.94 9.10 0.00; Al 6.94 7.06 0.00; Al 2.97 3.02 0.00; Al 10.91 11.10 0.00; Al 12.02 6.06 -0.31; Al 8.05 2.02 -0.31; Al 3.87 10.10 -0.31; Al 10.03 4.04 -0.31; Al 5.85 12.12 -0.31; Al 1.88 8.08 -0.31"}, "layers": [{"copies": 1, "per_nm²": 0.7, "each_further_copy_eV": {"rev-vdW-DF2": -1.08, "r²SCAN+rVV10": -1.06, "optB88-vdW": -1.03, "RPBE": -0.66, "range": "0.42 eV, 44% of their mean size (0.05 eV without RPBE)", "signs": "agree"}, "in_rev-vdW-DF2": {"copies_by_their_bonds": {"C to 1 Zr": 1}, "bonds_to_the_slab_Å": {"C–Zr": "2.21"}, "mean_bader_charge_e": -0.71, "work_function_eV": 4.37, "largest_move_of_a_slab_atom_Å": 0.14, "the_last_copy's_wavenumbers_cm-1": "44 84 328 381 397 1805", "structure_Å": "C 5.54 2.60 0.85; O 5.60 2.59 2.02"}}, {"copies": 3, "per_nm²": 2.0, "each_further_copy_eV": {"rev-vdW-DF2": -1.04, "r²SCAN+rVV10": -1.02, "optB88-vdW": -0.99, "RPBE": -0.61, "range": "0.43 eV, 47% of their mean size (0.05 eV without RPBE)", "signs": "agree"}, "mean_of_all_copies_eV": {"rev-vdW-DF2": -1.05, "r²SCAN+rVV10": -1.04, "optB88-vdW": -1.0, "RPBE": -0.63}, "in_rev-vdW-DF2": {"copies_by_their_bonds": {"C to 1 Zr": 3}, "bonds_to_the_slab_Å": {"C–Zr": "2.21"}, "to_the_nearest_other_copy_Å": "5.66 to 5.67", "mean_bader_charge_e": -0.69, "work_function_eV": 4.63, "largest_move_of_a_slab_atom_Å": 0.15, "the_last_copy's_wavenumbers_cm-1": "44 86 326 376 398 1813", "structure_Å": "C 1.31 10.65 0.87; O 1.35 10.63 2.04; C 9.47 6.61 0.87; O 9.50 6.58 2.04; C 5.50 2.57 0.87; O 5.53 2.54 2.04"}}, {"copies": 6, "per_nm²": 4.1, "each_further_copy_eV": {"rev-vdW-DF2": -0.78, "r²SCAN+rVV10": -0.79, "optB88-vdW": -0.76, "RPBE": -0.36, "range": "0.43 eV, 64% of their mean size (0.03 eV without RPBE)", "signs": "agree"}, "mean_of_all_copies_eV": {"rev-vdW-DF2": -0.92, "r²SCAN+rVV10": -0.91, "optB88-vdW": -0.88, "RPBE": -0.49}, "in_rev-vdW-DF2": {"copies_by_their_bonds": {"C to 1 Zr": 3, "C to 1 Al and 1 Zr": 2, "C to 1 Al": 1}, "bonds_to_the_slab_Å": {"C–Al": "2.01 to 2.52", "C–Zr": "2.20 to 2.21"}, "to_the_nearest_other_copy_Å": "3.03 to 4.11", "work_function_eV": 4.92, "largest_move_of_a_slab_atom_Å": 0.24, "the_last_copy_is_bonded": "C to 1 Al and 1 Zr", "the_last_copy's_wavenumbers_cm-1": "63 119 328 381 398 1755", "structure_Å": "C 5.11 2.72 0.87; O 5.04 2.70 2.05; C 6.45 9.51 0.88; O 6.39 9.53 2.05; C 2.67 5.28 0.89; O 2.67 5.26 2.07; C 9.35 6.60 0.87; O 9.36 6.53 2.05; C 8.01 1.93 1.79; O 7.99 1.84 2.93; C 10.93 1.76 0.77; O 11.04 1.90 1.94"}}, {"copies": 9, "per_nm²": 6.1, "each_further_copy_eV": {"rev-vdW-DF2": -0.76, "r²SCAN+rVV10": -0.81, "optB88-vdW": -0.76, "RPBE": -0.37, "range": "0.44 eV, 65% of their mean size (0.05 eV without RPBE)", "signs": "agree"}, "mean_of_all_copies_eV": {"rev-vdW-DF2": -0.86, "r²SCAN+rVV10": -0.88, "optB88-vdW": -0.84, "RPBE": -0.45}, "in_rev-vdW-DF2": {"copies_by_their_bonds": {"C to 1 Al and 1 Zr": 4, "C to 1 Al": 3, "C to 1 Zr": 2}, "bonds_to_the_slab_Å": {"C–Al": "1.99 to 2.47", "C–Zr": "2.20 to 2.21"}, "to_the_nearest_other_copy_Å": "3.11 to 4.17", "work_function_eV": 5.04, "largest_move_of_a_slab_atom_Å": 0.25, "the_last_copy_is_bonded": "C to 1 Zr", "the_last_copy's_wavenumbers_cm-1": "45 87 321 374 385 1796", "structure_Å": "C 10.60 1.41 0.84; O 10.54 1.42 2.01; C 9.07 6.27 0.79; O 8.95 6.08 1.96; C 5.25 2.91 0.85; O 5.27 2.96 2.04; C 2.81 5.31 0.85; O 2.85 5.32 2.04; C 6.14 9.18 0.80; O 5.96 9.07 1.96; C 12.05 6.39 1.77; O 12.01 6.64 2.88; C 9.18 9.27 1.98; O 9.32 9.35 3.12; C 6.37 0.04 1.77; O 6.60 0.02 2.89; C 1.20 10.59 0.83; O 1.20 10.51 2.01"}}, {"copies": 12, "per_nm²": 8.2, "each_further_copy_eV": {"rev-vdW-DF2": -0.76, "r²SCAN+rVV10": -0.85, "optB88-vdW": -0.78, "RPBE": -0.32, "range": "0.53 eV, 78% of their mean size (0.09 eV without RPBE)", "signs": "agree"}, "mean_of_all_copies_eV": {"rev-vdW-DF2": -0.84, "r²SCAN+rVV10": -0.87, "optB88-vdW": -0.83, "RPBE": -0.42}, "in_rev-vdW-DF2": {"copies_by_their_bonds": {"C to 1 Al": 6, "C to 1 Al and 1 Zr": 6}, "bonds_to_the_slab_Å": {"C–Al": "1.98 to 2.50", "C–Zr": "2.19 to 2.20"}, "to_the_nearest_other_copy_Å": "2.90 to 3.12", "mean_bader_charge_e": -0.62, "work_function_eV": 5.01, "largest_move_of_a_slab_atom_Å": 0.21, "the_last_copy_is_bonded": "C to 1 Al", "the_last_copy's_wavenumbers_cm-1": "47 85 276 309 325 1992", "structure_Å": "C 9.14 9.49 1.91; O 9.23 9.74 3.02; C 6.11 9.13 0.77; O 5.92 8.98 1.93; C 5.15 5.46 1.91; O 5.23 5.72 3.02; C 2.13 5.08 0.76; O 1.94 4.93 1.93; C 10.29 1.04 0.77; O 10.11 0.89 1.93; C 0.96 10.56 0.81; O 0.86 10.46 1.99; C 5.15 2.48 0.81; O 5.05 2.38 1.99; C 2.43 8.04 1.72; O 2.80 7.90 2.80; C 6.43 12.08 1.72; O 6.81 11.94 2.79; C 1.20 1.41 1.91; O 1.30 1.66 3.02; C 9.12 6.52 0.81; O 9.02 6.41 1.99; C 10.60 3.99 1.72; O 10.98 3.85 2.79"}}, {"copies": 15, "per_nm²": 10.2, "each_further_copy_eV": {"rev-vdW-DF2": -0.74, "r²SCAN+rVV10": -0.81, "optB88-vdW": -0.78, "RPBE": -0.19, "range": "0.62 eV, 98% of their mean size (0.07 eV without RPBE)", "signs": "agree"}, "mean_of_all_copies_eV": {"rev-vdW-DF2": -0.82, "r²SCAN+rVV10": -0.86, "optB88-vdW": -0.82, "RPBE": -0.37}, "in_rev-vdW-DF2": {"copies_by_their_bonds": {"C to 1 Al": 9, "C to 1 Al and 1 Zr": 6}, "bonds_to_the_slab_Å": {"C–Al": "1.98 to 2.41", "C–Zr": "2.19"}, "to_the_nearest_other_copy_Å": "2.97 to 3.19", "mean_bader_charge_e": -0.6, "work_function_eV": 5.09, "largest_move_of_a_slab_atom_Å": 0.22, "the_last_copy_is_bonded": "C to 1 Al", "the_last_copy's_wavenumbers_cm-1": "64 100 274 314 319 1969", "structure_Å": "C 10.38 1.00 0.77; O 10.23 0.82 1.94; C 8.98 6.35 0.77; O 8.80 6.20 1.94; C 2.22 5.04 0.77; O 2.07 4.87 1.94; C 1.25 1.27 1.91; O 1.39 1.42 3.03; C 2.55 7.96 1.66; O 2.95 7.75 2.71; C 6.72 -0.13 1.66; O 7.12 -0.33 2.72; C 9.20 9.36 1.91; O 9.34 9.50 3.03; C 5.23 5.31 1.91; O 5.38 5.45 3.03; C 5.00 2.31 0.77; O 4.83 2.15 1.94; C 0.82 10.39 0.77; O 0.65 10.23 1.94; C 6.20 9.08 0.77; O 6.04 8.91 1.94; C 11.89 6.72 1.66; O 11.68 7.11 2.72; C 7.91 2.68 1.66; O 7.70 3.06 2.72; C 3.73 10.76 1.66; O 3.52 11.16 2.72; C 10.69 3.92 1.66; O 11.09 3.71 2.72"}}, {"copies": 18, "per_nm²": 12.2, "each_further_copy_eV": {"rev-vdW-DF2": -0.26, "r²SCAN+rVV10": -0.29, "optB88-vdW": -0.25, "RPBE": 0.63, "range": "0.92 eV, 257% of their mean size (0.04 eV without RPBE)", "signs": "differ, but only by RPBE's"}, "mean_of_all_copies_eV": {"rev-vdW-DF2": -0.73, "r²SCAN+rVV10": -0.77, "optB88-vdW": -0.72, "RPBE": -0.21}, "in_rev-vdW-DF2": {"copies_by_their_bonds": {"C to 1 Zr": 6, "C to 2 Al": 6, "C to 1 Al": 6}, "bonds_to_the_slab_Å": {"C–Al": "2.02 to 2.13", "C–Zr": "2.18"}, "to_the_nearest_other_copy_Å": "2.68 to 2.81", "mean_bader_charge_e": -0.65, "work_function_eV": 5.46, "largest_move_of_a_slab_atom_Å": 0.22, "the_last_copy_is_bonded": "C to 1 Al", "the_last_copy's_wavenumbers_cm-1": "104 172 252 305 332 2022", "structure_Å": "C 1.43 10.51 0.77; O 1.50 10.44 1.94; C 0.33 7.62 1.22; O -0.15 8.09 2.18; C 7.62 0.46 1.21; O 8.11 -0.02 2.17; C 9.59 6.47 0.77; O 9.66 6.40 1.94; C 6.31 9.70 0.77; O 6.24 9.77 1.94; C 11.60 4.50 1.21; O 12.08 4.02 2.17; C 3.44 8.54 1.21; O 3.93 8.06 2.17; C 4.30 11.66 1.22; O 3.82 12.13 2.18; C 6.96 7.08 1.99; O 6.90 7.02 3.13; C 2.99 3.04 1.99; O 2.93 2.98 3.13; C 8.49 3.58 1.22; O 8.01 4.05 2.18; C 2.34 5.65 0.77; O 2.27 5.73 1.94; C 5.61 2.43 0.77; O 5.68 2.35 1.94; C 4.96 5.04 1.99; O 5.03 5.10 3.13; C 10.49 1.61 0.77; O 10.42 1.68 1.94; C 8.93 9.08 1.99; O 9.00 9.14 3.13; C 10.93 11.13 1.99; O 10.87 11.06 3.13; C 0.99 1.00 1.99; O 1.05 1.06 3.13"}}, {"copies": 21, "per_nm²": 14.3, "each_further_copy_eV": {"rev-vdW-DF2": 0.52, "r²SCAN+rVV10": 0.49, "optB88-vdW": 0.51, "RPBE": 1.27, "range": "0.78 eV, 112% of their mean size (0.03 eV without RPBE)", "signs": "agree"}, "mean_of_all_copies_eV": {"rev-vdW-DF2": -0.55, "r²SCAN+rVV10": -0.59, "optB88-vdW": -0.55, "RPBE": 0.01}, "in_rev-vdW-DF2": {"copies_by_their_bonds": {"C to 1 Al": 12, "C to 2 Al and 1 Zr": 3, "C to 3 Al and 1 Zr": 3, "C to 1 Al and 1 Zr": 3}, "bonds_to_the_slab_Å": {"C–Al": "1.99 to 2.47", "C–Zr": "2.13 to 2.20"}, "to_the_nearest_other_copy_Å": "2.26 to 2.81", "work_function_eV": 5.17, "largest_move_of_a_slab_atom_Å": 0.41, "the_last_copy_is_bonded": "C to 1 Al", "the_last_copy's_wavenumbers_cm-1": "124 128 250 317 344 1997", "structure_Å": "C 5.43 0.02 1.77; O 5.18 0.03 2.89; C 6.06 3.15 0.60; O 6.36 3.40 1.76; C 1.88 11.24 0.60; O 2.18 11.49 1.76; C 11.70 2.90 0.26; O 12.11 3.21 1.41; C 7.84 1.51 2.01; O 7.79 1.41 3.14; C 3.66 9.59 2.00; O 3.60 9.50 3.14; C 11.82 5.54 2.00; O 11.76 5.45 3.14; C 3.54 6.94 0.27; O 3.96 7.25 1.41; C 10.36 1.04 0.91; O 10.36 1.04 2.09; C 7.47 6.73 1.94; O 7.66 6.45 3.03; C 11.44 10.78 1.94; O 11.64 10.49 3.03; C 7.52 10.98 0.26; O 7.93 11.30 1.41; C 1.24 8.10 1.77; O 1.00 8.11 2.89; C 9.40 4.07 1.77; O 9.15 4.08 2.89; C 6.18 9.13 0.91; O 6.18 9.13 2.10; C 10.03 7.19 0.61; O 10.33 7.44 1.76; C 8.84 9.39 2.22; O 8.97 9.49 3.35; C 0.89 1.31 2.22; O 1.02 1.41 3.35; C 2.21 5.08 0.91; O 2.21 5.08 2.10; C 4.86 5.34 2.22; O 5.00 5.45 3.35; C 3.50 2.69 1.94; O 3.69 2.40 3.03"}}, {"copies": 24, "per_nm²": 16.3, "each_further_copy_eV": {"rev-vdW-DF2": 0.67, "r²SCAN+rVV10": 0.67, "optB88-vdW": 0.66, "RPBE": 1.59, "range": "0.93 eV, 104% of their mean size (0.01 eV without RPBE)", "signs": "agree"}, "mean_of_all_copies_eV": {"rev-vdW-DF2": -0.4, "r²SCAN+rVV10": -0.43, "optB88-vdW": -0.39, "RPBE": 0.2}, "in_rev-vdW-DF2": {"copies_by_their_bonds": {"C to 1 Al": 12, "C to 3 Al": 6, "C to 2 Al and 1 Zr": 5, "C to 1 Al and 1 Zr": 1}, "bonds_to_the_slab_Å": {"C–Al": "2.07 to 2.55", "C–Zr": "2.12"}, "to_the_nearest_other_copy_Å": "2.34 to 2.64", "mean_bader_charge_e": -0.7, "work_function_eV": 5.35, "largest_move_of_a_slab_atom_Å": 0.3, "the_last_copy_is_bonded": "C to 1 Al", "the_last_copy's_wavenumbers_cm-1": "108 146 193 300 325 2044", "structure_Å": "C 11.09 11.28 2.44; O 10.85 11.03 3.52; C 9.41 6.63 0.70; O 9.47 6.57 1.90; C 6.47 9.53 0.70; O 6.41 9.58 1.90; C 8.84 11.16 0.66; O 8.43 11.57 1.73; C 11.01 9.03 0.66; O 11.42 8.63 1.73; C 6.06 -0.01 1.88; O 6.06 -0.01 3.02; C -0.11 6.05 1.88; O -0.11 6.05 3.02; C 7.04 4.99 0.66; O 7.45 4.59 1.73; C 4.87 7.12 0.66; O 4.46 7.53 1.73; C 10.65 1.44 0.70; O 10.59 1.50 1.90; C 1.26 10.67 0.70; O 1.31 10.61 1.90; C 3.86 10.10 1.88; O 3.86 10.10 3.02; C 10.03 4.03 1.88; O 10.03 4.03 3.02; C 8.04 2.01 1.88; O 8.04 2.01 3.02; C 1.88 8.08 1.88; O 1.88 8.07 3.02; C 0.82 0.83 2.44; O 1.06 1.08 3.52; C 4.79 4.87 2.44; O 5.03 5.12 3.52; C 2.49 5.48 0.70; O 2.44 5.54 1.90; C 5.44 2.59 0.70; O 5.49 2.53 1.90; C 3.07 0.95 0.66; O 3.48 0.54 1.73; C 0.90 3.08 0.66; O 0.48 3.49 1.73; C 3.15 3.20 2.44; O 2.90 2.95 3.52; C 8.76 8.91 2.44; O 9.01 9.16 3.52; C 7.12 7.24 2.44; O 6.87 6.99 3.52"}}], "denser_layers": "With 25 copies PET-MAD's relaxations left no such layer: two copies came within bonding distance (32 starts). DFT didn't try that count. Beyond 18 in the cell further copies are unbound against CO(g) in every method, so those rows are forced packings. A real layer may saturate well before that.", "lower_structures": ["In rev-vdW-DF2, with 21 in the cell, a start in which a copy rose out of contact with the slab ended 0.20 eV a cell lower, so that layer is at best metastable.", "In rev-vdW-DF2, with 24 in the cell, a start in which two copies came within bonding distance ended 4.09 eV a cell lower, so that layer is at best metastable."], "whether_the_methods_agree_on_further_copies": {"margin_eV": 0.05, "on_each_member's_sign": {"agree": 8, "disagree": 1}, "on_each_pair's_order": {"agree": 29, "disagree": 0, "too_close_to_tell": 7}}, "doubts": ["Some of these results are doubtful; see the notes after them."], "notes_on_the_results": {"doubts": ["The layer of 22 has no energy. In DFT two copies joined."]}, "run_times": ["a search for a fragment's layers with the learned potential PET-MAD (138 atoms): 6,767 s on 16 vCPUs (Intel Xeon).", "anneals by molecular dynamics, and relaxations with a learned potential, and not DFT, 10 runs (86 to 132 atoms): 105 to 162 s each on one shared H100.", "relaxations with a learned potential, and not DFT, 10 runs (86 to 132 atoms): 2 to 8 s each on one shared H100.", "rev-vdW-DF2 relaxation of a slab in our DFT code, 49 runs (84 to 132 atoms): 34 to 1,027 s each on 16 vCPUs (AMD EPYC, Intel Xeon).", "rev-vdW-DF2 single point on a slab in our DFT code, with a search for lower electronic states, 11 runs (84 to 132 atoms): 63 to 1,015 s each on 16 vCPUs (AMD EPYC, Intel Xeon).", "r²SCAN+rVV10 single point on a slab in our DFT code, with a search for lower electronic states, 10 runs (84 to 132 atoms): 80 to 277 s each on 16 vCPUs (AMD EPYC, Intel Xeon).", "optB88-vdW single point on a slab in our DFT code, with a search for lower electronic states, 10 runs (84 to 132 atoms): 38 to 167 s each on 16 vCPUs (AMD EPYC, Intel Xeon).", "RPBE single point on a slab in our DFT code, with a search for lower electronic states, 10 runs (84 to 132 atoms): 31 to 104 s each on 16 vCPUs (AMD EPYC, Intel Xeon).", "rev-vdW-DF2 force constants of an adsorbate by finite differences in our DFT code, 9 runs (86 to 132 atoms): 140 to 719 s each on 16 vCPUs (AMD EPYC, Intel Xeon)."]}